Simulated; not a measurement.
{"formula": "TaW", "space_group": "Fd-3m", "property": "relaxed structure and formation energy", "method": {"name": "r²SCAN", "program": "dft", "known_error": "On alloys and other crystals with few anions or none in our tests, it missed measured formation enthalpies by 0.05 eV per atom and volumes by 1.5% on average. Its competing phases and elements may have used one too. Put on one zero, their energies agreed within 0.13 meV per atom in nine of ten, but about one magnetic run in fifty ended in another state."}, "notes": ["A learned potential took the relaxation's first steps, and DFT finished it. No distortion of lower symmetry was looked for, except any that an order of spins or orbitals brings, so the crystal may be unstable against one.", "The values with spin–orbit coupling rest on a further run, with no atom moved. All the others leave it out.", "The hull is built from a list of measured and predicted phases of these elements, in the same method. Most of those were relaxed by a learned potential and then loosely by DFT, which in a few left the potential's cell as it was.", "In our tests the cohesive energies of 22 transition metals missed by 0.4 eV per atom on average, and a compound carries its elements' errors in proportion.", "The states at the Fermi level are averaged over about 0.1 eV.", "The formation energy is relative to bcc Ta and bcc W."], "caution": "Some of these results are doubtful; see the notes after them.", "values": {"formation_energy_eV_per_atom": -0.068, "energy_above_hull_meV_per_atom": 39, "cohesive_energy_eV_per_atom": 8.03, "band_gap_eV": 0.0, "states_at_fermi_level_per_eV_per_atom": 0.73, "unenhanced_sommerfeld_coefficient_mJ_per_K2_per_mol_of_atoms": 1.72, "density_g_per_cm3": 18.07, "volume_Å3_per_atom": 16.76, "magnetic_order": "none", "formation_energy_with_spin_orbit_eV_per_atom": -0.065, "band_gap_with_spin_orbit_eV": 0.0, "states_at_fermi_level_with_spin_orbit_per_eV_per_atom": 0.77, "dimensions_of_bonding": 3, "is_polar": false, "nearest_neighbours_Å": {"Ta–Ta": 2.79, "Ta–W": 2.79}, "neighbours": {"Ta": "4 Ta at 2.79 Å and 10 W (4 at 2.79 and 6 at 3.22 Å)", "W": "10 Ta (4 at 2.79 and 6 at 3.22 Å) and 4 W at 2.79 Å"}, "lowest_mixture_of_other_formulas": [{"formula": "Ta4W5", "space_group": "P-3m1", "share_of_atoms": 0.75, "formation_energy_eV_per_atom": -0.113, "structure_is_by_analogy": true}, {"formula": "Ta2W", "space_group": "I4/mmm", "share_of_atoms": 0.25, "formation_energy_eV_per_atom": -0.079, "structure_is_from": "Alexandria"}], "energy_above_that_mixture_meV_per_atom": 37}, "structure": {"origin_choice": 2, "cell": {"a": 6.449}, "sites": [["Ta", "8a", 0.125, 0.125, 0.125], ["W", "8b", 0.375, 0.375, 0.375]], "relaxed_in": "r²SCAN", "before_relaxation": {"source": "an ordered model of a disordered alloy, made by putting other elements into a structure from the Materials Project or the Crystallography Open Database and relaxing it with the learned potential PET-OMat", "space_group": "Fd-3m", "origin_choice": 2, "cell": {"a": 6.486}, "sites": [["Ta", "8a", 0.125, 0.125, 0.125], ["W", "8b", 0.375, 0.375, 0.375]]}}, "notes_on_the_results": {"notes": ["The crystal lies 39 meV per atom above another structure of this formula, one from OQMD in space group Imma. That structure has a formation energy of −0.107 eV per atom and 16.8 Å³ per atom, and is listed with 4 atoms in its primitive cell. On its own mesh of k-points, that structure's gap is zero in r²SCAN.", "No lower state came from starting with parallel or opposed spins."]}, "run_times": {"relaxation_and_ground_state": ["The learned potential PET-MAD, first guess at the structure, which DFT may not use (4 atoms): 15 s on 4 vCPUs (Intel Xeon).", "r²SCAN single point, 14 runs: from 3 s (4 atoms, 8×8×8 k-mesh, light settings) to 14 s (8 atoms, 256 k-points, spin-polarised, light settings) on 4 vCPUs (AMD EPYC), summing to 77 s.", "r²SCAN relaxation, 2 runs (4 atoms): 8 s (8×8×8 k-mesh, 5 steps) and 11 s (15×15×15 k-mesh, 4 steps) on 4 vCPUs (AMD EPYC).", "r²SCAN single point with band energies (4 atoms, 9×9×9 k-mesh, bands at 132 k-points): 8 s on 4 vCPUs (AMD EPYC).", "r²SCAN single point with density of states (4 atoms, 13×13×13 k-mesh): 7 s on 4 vCPUs (AMD EPYC).", "r²SCAN+SOC single point with density of states (4 atoms, 13×13×13 k-mesh): 7 s on 16 vCPUs (AMD EPYC).", "Together these used 10 vCPU-minutes."]}}